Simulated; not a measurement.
{"formula": "Ca2MgAu3Al4", "space_group": "P-4m2", "property": "orbital make-up of the electronic states", "method": {"name": "r²SCAN, with Löwdin's projections of the states", "program": "our DFT code", "known_error": "In our tests on 61 crystals, our DFT code and VASP agreed within 0.05 eV on a centre and 1 point on a share nine times in ten, but another choice of orbitals often changes a share by 10 to 60% of itself, and typically moves a centre by 0.1 eV, or by 0.3 for an early metal's d and 0.7 for a metal's p."}, "notes": ["Our DFT code projects the states on free atoms' orbitals, made orthogonal by Löwdin's method, and our own script averages over energy, so counts and shares are approximate.", "A shell's centre is the mean energy of the middle 80% of its filled states, over all its element's atoms, and its marks are the means around their 10% and 90% points. Its count includes its share of the bonds, so a formally empty shell has one too.", "Energies are from the Fermi level, and states are counted down to −12 eV, or −17 for Al 3p. A shell may have gaps between its marks, so its centre is a mean and needn't be a level. Weight in a distant band can pull a mark far out, and the centre too.", "Densities of states are of both spins, and are converged to about 5%, except beside narrow peaks and in dips. Those at the Fermi level are averaged over about 0.1 eV, so beside a steep edge they take in its tail.", "The rest of the states lies in shells that aren't named, such as most elements' outer s, or in no orbital, as between the atoms. Most metals' empty p shells aren't projected on, so their neighbours' counts and shares take in part of that weight.", "The empty d shell of Ca is projected on for the shares, and not for the counts.", "The d shell of Ca is wide enough to take in part of the neighbours' states, so its weight at the Fermi level can be too high.", "These states are calculated without spin–orbit coupling, which would split Au 5d."], "structure": {"cell": {"a": 4.266, "c": 11.273}, "sites": [["Ca", "2g", 0, 0.5, 0.2578], ["Mg", "1a", 0, 0, 0], ["Au", "1b", 0.5, 0.5, 0], ["Au", "2g", 0, 0.5, 0.6301], ["Al", "1c", 0.5, 0.5, 0.5], ["Al", "1d", 0, 0, 0.5], ["Al", "2g", 0, 0.5, 0.8524]], "relaxed_in": "r²SCAN", "starting_structure": "a calculated one from the Alexandria database"}, "values": {"filled_shells": {"Au 5d": {"electrons_per_atom": 9.6, "centre_eV": -5.46, "lower_mark_eV": -6.4, "upper_mark_eV": -4.3}, "Al 3p": {"electrons_per_atom": 2.7, "centre_eV": -2.78, "lower_mark_eV": -6.7, "upper_mark_eV": -0.3}}, "states_at_the_fermi_level_per_eV_per_atom": 0.48, "mean_states_per_eV_per_atom_in_ranges_from_the_fermi_level": {"−1.5 to 0 eV": 0.43, "−0.3 to 0 eV": 0.48, "0 to 0.3 eV": 0.47, "0 to 1.5 eV": 0.33}, "shares_at_the_fermi_level_percent": {"Al 3p": 55, "Ca 3d": 20, "Au 5d": 6, "the rest": 19}, "states_at_the_fermi_level_per_eV_per_atom_of_its_element": {"Ca 3d": 0.48, "Au 5d": 0.1, "Al 3p": 0.65}}, "ground_state": {"method": "r²SCAN", "program": "our DFT code", "energy_above_hull_meV_per_atom": 62, "magnetic_order": "none"}, "notes_on_the_results": {"notes": ["Within 1.5 eV of the Fermi level the density of states, per eV and atom and averaged over about 0.1 eV, is highest (0.51) at −0.55 eV. It stays above half of that from −2.23 to +1.13 eV, which reaches beyond those 1.5 eV. Within 1.5 eV of the Fermi level it is lowest (0.21) at the upper end of that range."]}, "run_times": {"this_property": ["Our DFT code, r²SCAN single point with density of states, 2 runs (10 atoms, 256 k-points, 1,536-point k-mesh for the density of states): 25 to 28 s each on 16 vCPUs (AMD EPYC).", "Of these, the runs added for the analysis of the shells (methods run: r²SCAN) used 6.7 vCPU-minutes.", "Of these, the runs added for the analysis of the Fermi level (methods run: r²SCAN) used 7.5 vCPU-minutes.", "A calculation may also rest on runs that weren't added for it."]}}